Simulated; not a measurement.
{"formula": "W2CoPt", "space_group": "I4/mmm", "property": "electric field gradients and quadrupole couplings", "method": {"name": "r²SCAN", "program": "dft", "known_error": "These runs use the DFT code's usual PAW data, as the ground state did."}, "notes": ["The gradients are for atoms at rest. Vzz is the tensor's principal value of largest size. A coupling is the size of eQVzz/h, for the isotope's tabulated quadrupole moment Q (Stone, IAEA, INDC(NDS)-0833, 2021).", "Spin–orbit coupling is left out, which can move the gradients at and beside W and Pt. In our tests it moved some heavy elements' by next to nothing, and Bi's in Bi₂Se₃ by over half.", "We haven't compared a gradient at W and Pt with measurement, so the known error doesn't cover it.", "The gradients are those of the magnetic state, whose order, uneven filling of the orbitals or slight distortion can give a site a gradient or an asymmetry that the structure's symmetry forbids. Where it makes a site's atoms differ, the largest is given. An NQR line leaves out the hyperfine field of that order, which would split it.", "The remaining notes are on the crystal's structure and ground state.", "r²SCAN puts the magnetic metals Cr, Fe and Co too low in energy beside many of their compounds, so one that has been made can seem unstable, most of all where that element is among its competing phases.", "r²SCAN can give a metal moments that are too large, or that the real one lacks, and can choose the wrong order."], "caution": "Some of these results are doubtful; see the notes after them.", "structure": {"cell": {"a": 3.786, "c": 7.968}, "sites": [["W", "4d", 0, 0.5, 0.25], ["Co", "2a", 0, 0, 0], ["Pt", "2b", 0, 0, 0.5]], "relaxed_in": "r²SCAN", "starting_structure": "a calculated one from the Alexandria database"}, "values": {"sites": {"W": {"Vzz_1e21_V_per_m2": 4.38, "asymmetry": 0.0}, "Co": {"Vzz_1e21_V_per_m2": -0.03}, "Pt": {"Vzz_1e21_V_per_m2": -14.4, "asymmetry": 0.0, "Vzz_axis": "along c"}}}, "ground_state": {"method": "r²SCAN", "program": "dft", "energy_above_hull_meV_per_atom": 104, "magnetic_order": "antiferromagnetic"}, "notes_on_the_results": {"notes": ["By Löwdin's projections in the DFT code, Pt's d orbitals hold 8.80 electrons, and dxy + dx²−y² − (dxz + dyz)/2 − dz² is +0.07, with z along the axis of Vzz. These counts move charge from anions to cations, so they compare only between sites with like neighbours, and to about 0.03 electron. A positive imbalance makes Vzz more positive, but uneven p orbitals, which aren't counted, often outweigh it.", "The gradient at Pt is what is left of large parts that cancel.", "At W and Co, a coarser mesh of k-points may change the gradient by up to a quarter, or by 0.04 × 10²¹ V/m² where it is small.", "At Co the asymmetry comes out as 0.00, and 59Co's coupling and highest NQR line as 0.272 and 0.058 MHz. Only Vzz is given as a value, and it shows only that the gradient is near zero, since in a metal so small a one may be mostly the k-mesh's noise."]}, "run_times": {"this_property": ["r²SCAN single point with electric field gradients (8 atoms, 3,388 k-points, spin-polarised): 40 s on 16 vCPUs (Intel Xeon).", "r²SCAN single point with electric field gradients on a coarser k-mesh as a check (8 atoms, 1,620 k-points, spin-polarised): 90 s on 4 vCPUs (Intel Xeon).", "r²SCAN single point (8 atoms, 810 k-points, spin-polarised): 53 s on 4 vCPUs (AMD EPYC).", "Together these used 20 vCPU-minutes."]}}